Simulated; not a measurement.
{"formula": "Ca2PtAg", "space_group": "P2_1/m", "property": "optical response and colour of a metal", "method": {"name": "r²SCAN", "program": "dft", "known_error": "In our tests on 21 metals, its reflectance near 633 nm missed the measured one by 4 percentage points in the median, but by 19 to 28 in copper, TiN and AuAl₂, and in an earlier test by 38 in VN."}, "notes": ["The spectrum is that of independent particles, without local fields or spin–orbit coupling. The free electrons' damping isn't calculated, but taken as 0.1 eV. The transitions between bands are smeared by 0.1 eV, and their lifetimes, which would smooth peaks and dips, are left out.", "A reflectance is a flat surface's at normal incidence, and the colour is that of its mirror reflection in daylight. They and ε are means over polarisations. The film is free-standing and has that mean ε, and the sunlight is AM1.5G. The sphere is far smaller than the wavelength, and a value for a range is a mean over photon energy.", "r²SCAN puts the filled d bands of Ag too high, so any transitions from them begin too low, in a true metal by some tenths of an eV.", "The lowest plasmon is taken as the first energy at which ε₁ rises through zero with an ε₂ under 2, or under 5 if that zero is sharp. The strongest peak of energy loss can lie far higher. Over 8 eV ε₁ often grazes zero, so the plasmon can be many eV wide, and another zero could have counted. Its energy hasn't been tested against measurement."], "caution": "The crystal's structure or ground state is in some doubt; see the notes after the results.", "values": {"unscreened_plasma_energy_of_free_electrons_eV": 3.98, "least_unscreened_plasma_energy_over_polarisations_eV": 3.32, "polarisation_of_plasmon_and_onset": "in the direction in which the crystal conducts best", "lowest_plasmon_eV": 8.97, "interband_onset_eV": null, "reflectance_percent": {"450 nm": 44, "550 nm": 56, "633 nm": 55, "650 nm": 55}, "permittivity_at_633_nm": {"ε1": -3.6, "ε2": 16}, "interband_ε2": {"0.5 eV": 35, "0.75 eV": 21, "1 eV": 15, "1.25 eV": 14, "1.5 eV": 18, "2 eV": 16, "3 eV": 8.3, "5 eV": 3.9}, "plasmonic_quality_−ε1/ε2_at_633_nm": 0.22, "colour_CIELAB": {"L*": 78, "a*": -1, "b*": 11, "C*": 11}, "sunlight_absorbed_by_an_opaque_piece_percent": 46, "daylight_through_a_10_nm_film_percent": 35, "width_of_hyperbolic_range_eV": 0.0, "absorption_of_a_small_sphere_in_water_um2_per_um3": {"400 to 700 nm": 25, "700 to 1350 nm": 8.2}, "mean_interband_ε2_from_800_to_2500_nm": 19}, "structure": {"cell": {"a": 5.857, "b": 4.465, "c": 7.97, "beta": 110.67}, "sites": [["Ca", "2e", 0.2067, 0.25, 0.4368], ["Ca", "2e", 0.234, 0.25, 0.9216], ["Pt", "2e", 0.6452, 0.25, 0.2895], ["Ag", "2e", 0.6636, 0.25, 0.7849]], "relaxed_in": "r²SCAN", "starting_structure": "a calculated one from the Alexandria database"}, "ground_state": {"method": "r²SCAN", "program": "dft", "energy_above_hull_meV_per_atom": 0, "magnetic_order": "none"}, "notes_on_the_results": {"notes": ["The free electrons' plasma energy is 3.98 eV (4.5 along b, 4.0 at 12° from c and 3.3 at 32° from a). The plasmon is given for light polarised in the direction in which the crystal conducts best. That polarisation's ε₁ first rises through zero at 1.20 eV, but with an ε₂ of 12 that is too damped to count as a plasmon. The lowest zero that is sharp, or has little loss, is the plasmon at 8.97 eV.", "Up to 8 eV, the mean ε₂ of the transitions between bands has a local peak of 19 at 1.6 eV. For light polarised in the direction in which the crystal conducts best, the ε₂ of the transitions between bands is already over 1 at 0.3 eV, the lowest energy that is looked at, so no onset is given. A clear window, in which it stays under 1 just above the plasmon, is looked for only where the plasmon lies under 5 eV.", "At 633 nm, by axis, ε is −6.4 + 17i at 10° from a, −6.2 + 17i along b and 1.8 + 15i at 10° from c. Depending on the polarisation, the reflectance runs from 47 to 59%, a contrast of 12 points.", "The absorption of a small sphere of it in water has no strong, clear peak between 0.5 and 5 eV, but rises to 86 μm² per μm³ by 5 eV. The sphere's plasmon needs ε₁ near −3.5 and a small ε₂.", "From 5.43 eV to 7.06 eV, ε₁ is negative for one polarisation and positive for another, and that is the widest of several such stretches. But to count as hyperbolic it has to be larger in size than ε₂ in both, and no such range is 0.05 eV wide. Within that stretch it comes nearest at 6.40 eV, where ε is −1.0 + 3.4i nearly perpendicular to the bc plane and 0.85 + 3.4i at 4° from c.", "The remaining notes are on the crystal's structure and ground state.", "Learned potentials relaxed some other structures of this formula and put them higher, and DFT didn't calculate them, so one may still be lower."]}, "run_times": {"this_property": ["r²SCAN single point with independent-particle optics (8 atoms, 324 k-points, 144 bands, k·p interpolation between the k-points): 2.2 min on 4 vCPUs (AMD EPYC)."]}}